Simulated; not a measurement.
{"formula": "Ca5Zn4Ge", "space_group": "P4/mmm", "property": "optical response and colour of a metal", "method": {"name": "r²SCAN", "program": "dft", "known_error": "In our tests on 21 metals, its reflectance near 633 nm missed the measured one by 4 percentage points in the median, but by 19 to 28 in copper, TiN and AuAl₂, and in an earlier test by 38 in VN."}, "notes": ["The spectrum is that of independent particles, without local fields or spin–orbit coupling. The free electrons' damping isn't calculated, but taken as 0.1 eV. The transitions between bands are smeared by 0.1 eV, and their lifetimes, which would smooth peaks and dips, are left out.", "A reflectance is a flat surface's at normal incidence, and the colour is that of its mirror reflection in daylight. They and ε are means over polarisations. The film is free-standing and has that mean ε, and the sunlight is AM1.5G. The sphere is far smaller than the wavelength, and a value for a range is a mean over photon energy.", "The lowest plasmon is taken as the first energy at which ε₁ rises through zero with an ε₂ under 2, or under 5 if that zero is sharp. The strongest peak of energy loss can lie far higher. Over 8 eV ε₁ often grazes zero, so the plasmon can be many eV wide, and another zero could have counted. Its energy hasn't been tested against measurement."], "structure": {"cell": {"a": 3.646, "c": 18.217}, "sites": [["Ca", "1a", 0, 0, 0], ["Ca", "2g", 0, 0, 0.2014], ["Ca", "2g", 0, 0, 0.4029], ["Zn", "2h", 0.5, 0.5, 0.0987], ["Zn", "2h", 0.5, 0.5, 0.3002], ["Ge", "1d", 0.5, 0.5, 0.5]], "relaxed_in": "r²SCAN", "starting_structure": "a calculated one from the Alexandria database"}, "values": {"unscreened_plasma_energy_of_free_electrons_eV": 5.5, "least_unscreened_plasma_energy_over_polarisations_eV": 4.46, "polarisation_of_plasmon_and_onset": "across c", "lowest_plasmon_eV": 11.93, "interband_onset_eV": null, "reflectance_percent": {"450 nm": 55, "550 nm": 56, "633 nm": 57, "650 nm": 57}, "permittivity_at_633_nm": {"ε1": -5.5, "ε2": 9.7}, "interband_ε2": {"0.5 eV": 76, "0.75 eV": 23, "1 eV": 13, "1.25 eV": 10, "1.5 eV": 7.2, "2 eV": 9.3, "3 eV": 6.1, "5 eV": 4.1}, "plasmonic_quality_−ε1/ε2_at_633_nm": 0.56, "colour_CIELAB": {"L*": 80, "a*": 1, "b*": 1, "C*": 1}, "sunlight_absorbed_by_an_opaque_piece_percent": 30, "daylight_through_a_10_nm_film_percent": 40, "width_of_hyperbolic_range_eV": 0.0, "absorption_of_a_small_sphere_in_water_um2_per_um3": {"400 to 700 nm": 32, "700 to 1350 nm": 6.1}, "mean_interband_ε2_from_800_to_2500_nm": 20}, "ground_state": {"method": "r²SCAN", "program": "dft", "energy_above_hull_meV_per_atom": 109, "magnetic_order": "none"}, "notes_on_the_results": {"notes": ["The free electrons' plasma energy is 5.50 eV (6.0 across c and 4.5 along c). The plasmon is given for light polarised across c, where the crystal conducts best. With the transitions between bands, the lowest plasmon lies at 11.93 eV, where that polarisation's ε₁ rises through zero and ε₂, with the free electrons' part, is 0.25.", "Up to 8 eV, the mean ε₂ of the transitions between bands has local peaks of 9.6 at 2.2 eV and 2.6 at 7.6 eV. For light polarised across c, the ε₂ of the transitions between bands is already over 1 at 0.3 eV, the lowest energy that is looked at, so no onset is given. A clear window, in which it stays under 1 just above the plasmon, is looked for only where the plasmon lies under 5 eV.", "At 633 nm, depending on the polarisation, it reflects 61% across c and 51% along c, a contrast of 10 points.", "The absorption of a small sphere of it in water has no strong, clear peak between 0.5 and 5 eV, but rises to 120 μm² per μm³ by 5 eV. The sphere's plasmon needs ε₁ near −3.5 and a small ε₂."]}, "run_times": {"this_property": ["r²SCAN single point with independent-particle optics (10 atoms, 288 k-points, 154 bands, k·p interpolation between the k-points): 1.8 min on 4 vCPUs (AMD EPYC)."]}}